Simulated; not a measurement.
{"formula": "Pb0.945Sn0.055S", "space_group": "Fm-3m", "property": "random alloy", "of": {"alloy": "Pb1-xSnxS", "x": 0.055}, "method": {"name": "r²SCAN+rVV10 on a special quasirandom cell of 110 atoms, at 0 K and without the entropy of mixing; the gap is HSE06's without spin–orbit coupling, self-consistent on one k-point, plus what a dense mesh adds in the end members, and with degenerate band edges averaged", "program": "The DFT code, and icet 4.0 for the arrangement", "known_error": "In our tests on 56 compounds of Tl, Pb or Bi, HSE06 without spin–orbit coupling missed the measured gap by 0.5 eV on average, and was usually too wide."}, "notes": ["In our tests two codes' mixing energies differed by up to 1.3 meV per atom, which here would be 0.05 eV in the interaction parameter.", "The cell holds only 3 Sn atoms, so it is a rough stand-in for a random alloy.", "The distances are means over each shared site's 6 nearest atoms.", "The formation energy is relative to fcc Pb, grey Sn and orthorhombic S₈."], "caution": "Some of these results are doubtful; see the notes after them.", "values": {"band_gap_eV": 0.71, "band_gap_with_spin_orbit_eV": null, "gap_type": "direct", "valence_top_at": "L", "conduction_bottom_at": "L", "bowing_at_this_x_eV": null, "end_members_gaps_in_this_structure_eV": {"PbS": 0.8}, "mixing_energy_meV_per_atom": 1.0, "interaction_parameter_eV_per_shared_site": 0.038, "formation_energy_eV_per_atom": -0.657, "density_g_per_cm3": 7.45, "volume_Å3_per_atom": 26.11, "volume_above_vegards_law_percent": 0.1, "mean_nearest_neighbour_distances_Å": {"Pb–S": 2.97, "Sn–S": 2.92}}, "structure": {"cell": {"a": 5.934}, "sites": [[{"Pb": 0.945, "Sn": 0.055}, "4a", 0, 0, 0], ["S", "4b", 0.5, 0.5, 0.5]], "relaxed_in": "r²SCAN+rVV10", "starting_structure": "one between the relaxed PbS and SnS, both begun in the structure of PbS, which is a measured one from the Crystallography Open Database"}, "ground_state": {"method": "r²SCAN+rVV10", "program": "dft", "energy_above_hull_meV_per_atom": 6}, "notes_on_the_results": {"notes": ["The gap with spin–orbit coupling has no value, since the coupling was calculated in r²SCAN+rVV10, whose gap is too small here, beside the coupling's strength in these elements, for its change to be carried over safely to HSE06.", "The bowing has no value, since SnS has no gap without exact exchange, and in HSE06 its bands may come closer than the 0.12 eV at the points that were read, or be inverted.", "By a learned potential, SnS would distort in this structure and gain 39 meV per atom. Its energy and volume leave that out, while the alloy's cell was free to distort, so the mixing energy may be too low, and the departure from Vegard's law may be the distortion's.", "Among measured and predicted phases the hull is of PbS (Fm-3m) and PbSnS2 (Pmc2_1), and lies 5 meV per atom below the end members in this structure, from which the mixing energy is taken.", "The structure is the supercell's average, in PbS's symmetry, and the atoms lie up to 0.08 Å from its sites. A learned potential took the relaxation's first steps, and DFT finished it."]}, "run_times": {"this_property": ["r²SCAN+rVV10 single point, 3 runs (2 atoms): from 3 s (6×6×6 k-mesh) to 8 s (440 k-points) on 4 vCPUs, summing to 16 s.", "r²SCAN+rVV10 relaxation, 2 runs (2 atoms): 5 s (7×7×7 k-mesh, 5 steps) and 5 s (9×9×9 k-mesh, 4 steps) on 4 vCPUs (Intel Xeon 6975P-C).", "r²SCAN+rVV10 single point with band energies, 4 runs (2 atoms): from 3 s (432 k-points, bands at 12 k-points) to 9 s (432 k-points, bands at 97 k-points) on 4 vCPUs, summing to 25 s.", "r²SCAN+rVV10+SOC single point with band energies, 4 runs (2 atoms): from 3 s (6×6×6 k-mesh, bands at 7 k-points) to 10 s (55 k-points, bands at 2 k-points) on 4 vCPUs, summing to 27 s.", "The learned potential PET-MAD, first guess at the structure, which DFT may not use (2 atoms): 11 s on 4 vCPUs (AMD EPYC).", "r²SCAN+rVV10 single point, 3 runs (2 atoms): from 4 s (9×9×9 k-mesh) to 7 s (440 k-points) on 4 vCPUs (Intel Xeon), summing to 17 s.", "r²SCAN+rVV10 relaxation (2 atoms, 7×7×7 k-mesh, 5 steps): 12 s on 4 vCPUs (Intel Xeon).", "r²SCAN+rVV10 relaxation (110 atoms, 2×2×2 k-mesh, 6 steps): 5.5 min on 16 vCPUs (Intel Xeon).", "r²SCAN+rVV10 single point with band energies, 6 runs (2 atoms, 432 k-points): from 6 s (bands at 98 k-points) to 11 s (bands at 470 k-points) on 4 vCPUs (Intel Xeon), summing to 43 s.", "r²SCAN+rVV10 single point with band energies (110 atoms, 1 k-point, bands at 4 k-points): 65 s on 16 vCPUs (Intel Xeon).", "The learned potential PET-MAD, relaxations of the shaken end members, with the choice of their supercell (110 atoms): 3.4 min on 4 vCPUs (AMD EPYC).", "HSE06 single point with band energies, 4 runs (2 atoms, bands at 2 k-points): from 7 s (55 k-points) to 15 s (7×7×7 k-mesh) on 16 vCPUs (Intel Xeon), summing to 44 s.", "icet and the learned potential PET-MAD, search for a special quasirandom structure, and its relaxation to start DFT from (110 atoms): 86 s on 4 vCPUs (AMD EPYC).", "HSE06 single point with unfolded bands (110 atoms, 1 k-point, bands at 1 k-point): 23 min on 32 vCPUs (Intel Xeon).", "r²SCAN+rVV10+SOC single point with band energies (110 atoms, 1 k-point, bands at 1 k-point): 3.1 min on 16 vCPUs (Intel Xeon).", "Together these used 16 vCPU-hours.", "Of these, the runs added for a random alloy's supercell (methods run: r²SCAN+rVV10, a learned potential, HSE06, r²SCAN+rVV10+SOC) used 16 vCPU-hours.", "A calculation may also rest on runs that weren't added for it.", "Its runs, timed or not, include those on its pure end members."]}}